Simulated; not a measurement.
{"formula": "BaIn2Al2", "space_group": "P4/nmm", "property": "Bader charges", "method": {"name": "r²SCAN, with Bader's analysis of the density", "program": "our DFT code", "known_error": "In our tests on over 100 crystals, our DFT code's and VASP's mean charges of an element differed by 0.01 e in the median, and by about 0.3 e at most, in perchlorates, where our DFT code's match a calculation with all the electrons."}, "notes": ["Sites are numbered by element in the order of the structure's list, and are given only where an element's atoms differ by 0.05 e or more.", "A Bader charge is not an oxidation state: in a salt it's usually smaller, and in an alloy it also counts how the atoms share the space.", "Our own script averages the atoms' charges, and gives any maximum of the density on a bond between two like atoms of a non-metal or metalloid to those atoms.", "Electrons between the atoms, as in an electride, count as an atom's unless the density has a maximum there."], "caution": "The crystal's structure or ground state is in some doubt; see the notes after the results.", "values": {"mean_charges_e": {"Ba": 1.22, "In": -0.92, "Al": 0.31}, "charges_of_unlike_sites_e": {"In1": -0.67, "In2": -1.16}, "mean_basin_volumes_Å3": {"Ba": 28.3, "In": 32.0, "Al": 20.5}}, "structure": {"origin_choice": 2, "cell": {"a": 4.79, "c": 11.624}, "sites": [["Ba", "2c", 0.25, 0.25, 0.2515], ["In", "2a", 0.75, 0.25, 0], ["In", "2c", 0.25, 0.25, 0.631], ["Al", "2b", 0.75, 0.25, 0.5], ["Al", "2c", 0.25, 0.25, 0.8671]], "relaxed_in": "r²SCAN", "starting_structure": "a calculated one from the Alexandria database"}, "ground_state": {"method": "r²SCAN", "program": "our DFT code", "energy_above_hull_meV_per_atom": 18, "magnetic_order": "none"}, "notes_on_the_results": {"notes": ["The remaining notes are on the crystal's structure and ground state.", "Another structure of this formula, one from OQMD in space group I4/mmm, lies 11 meV per atom below the crystal."]}, "run_times": {"this_property": ["Our DFT code, r²SCAN single point with Bader charges (10 atoms, 384 k-points): 38 s on 4 vCPUs (Intel Xeon)."]}}